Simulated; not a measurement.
{"material": "amorphous SiO₂/largely crystalline HfO₂ with an oxide layer of 75% Ce and 25% Nb", "family": "dipole layers between amorphous silica and largely crystalline hafnia", "design": {"dopant": "Nb", "codopant": "Ce", "share": 75}, "added_cations_1e14_per_cm2": {"Ce": 5.44, "Nb": 1.81}, "method": "Learned potentials made this structure. NEP89 quenched the two films, and PET-MAD relaxed them, and then, with every mass set to 25 u, melted the middle of the stack at 5000 K, held it at 3200 K for 4.5 ps, cooled it to 1400 K in 9 ps and then to 100 K, and relaxed it. r²SCAN at 500 eV (PAW, Γ point, dipole correction) then relaxed it for up to 12 steps, towards 0.12 eV/Å. Atoms tagged 0 stayed where the potentials put them, and those tagged 2 moved as one body. The undoped stacks' and crystalline oxides' values were calculated beforehand in the DFT code, with the same PAW files. A threshold shift is the vacuum step of a blank, which is the same stack with a layer of HfO₂, less this stack's.", "check_against_measurements": "This method missed its check: for six elements, differences between mean shifts were 0.32 V off, where 0.25 was allowed and predicting no change gives 0.44. That supports a large change's direction, and not its size. The other quantities are unchecked. No measured shift was compared for Ce. No measured shift was compared for Nb.", "limits": "There is no silicon channel, gate metal or fixed charge, and the layer was put at the interface by hand. The potentials have no explicit long-range electrostatics. PET-MAD's energies favour large dipoles more than r²SCAN's do, so it probably exaggerates differences between layers. The slab's free faces can set its gap. The melt's height is fixed by an assumed volume for each oxide, which the added thickness mostly repeats.", "note": "This is one small glass. Its step scatters from glass to glass by 0.6 to 1.2 V, depending on the layer, so only the mean of many is a prediction. A state's shares are as the DFT code divides it among the atoms, and another division would give other shares.", "zero_of_the_shifts": "The blank only adds HfO₂ to HfO₂, which should shift nothing, yet its vacuum step lies 0.26 ± 0.05 V from that of the stack with no layer, for an unknown cause. So the zero of these shifts is unsure by about that much, and those from the blank were mostly more negative than the measured ones.", "threshold_shift_of_all_cells_V": {"mean": -0.548, "standard_error": 0.058, "cells": 121, "mean_from_the_stack_with_no_layer": -0.285}, "r2SCAN": {"vacuum_step_hafnia_less_silica_eV": -0.729, "slab_gap_eV": 0.97, "highest_filled_state_shares": {"O": 0.94, "Si": 0.0, "Hf": 0.06, "Ce": 0.0, "Nb": 0.0}, "lowest_empty_state_shares": {"O": 0.04, "Si": 0.0, "Hf": 0.0, "Ce": 0.95, "Nb": 0.0}, "threshold_shift_V": -0.733, "largest_force_left_eV_per_angstrom": 0.1, "dopants": {"Ce": {"effective_coordination_number": 5.58, "oxygen_bond_angstrom": 2.259, "share_of_its_oxygens_on_Si": 0.44, "share_of_its_oxygens_on_Hf": 0.52}, "Nb": {"effective_coordination_number": 4.45, "oxygen_bond_angstrom": 1.878, "share_of_its_oxygens_on_Si": 0.11, "share_of_its_oxygens_on_Hf": 0.44}}, "Si_O_Si_bridges": 40, "oxygens_on_one_Si": 16, "O_O_bonds": 0}, "structure_from_the_learned_potentials": {"cell_angstrom": [10.5, 10.5, 30.0], "elements": "O Si O O O O O O O O O O O Si Si Si O O Si Si O O O O Si Si O Si Si O Si O Si O O O O Si O Si Si O O O Si O O O O O Si O O O O O O O Si O Si O Si O O Si Si Si Si O O O Hf O O Hf Hf O O O O O O O O O O O O Hf O O O Hf O Hf O O O O O O Hf O Hf O O Hf Hf Hf O O Hf O O O Hf Hf O O O O Hf O Hf Hf O Hf O Hf O Hf O O Hf Hf O O O Hf O O O Hf O O Ce O O Ce O O O Ce Ce O Ce O O Nb O O Nb O O Ce O O O", "tags": "0110011100010000110011011111000110010011100000101001011000011110001100111112112222211121222111121121222111221121222211221121212211222112221112121111111111111111111111111", "positions_angstrom": [[9.02, 7.674, 6.265], [2.73, 9.011, 11.652], [2.99, 7.543, 10.982], [6.569, 7.898, 8.875], [5.704, 0.952, 7.917], [2.763, 1.215, 13.453], [6.633, 6.487, 12.988], [2.516, 1.971, 9.587], [7.184, 9.766, 6.328], [5.627, 4.313, 5.699], [6.888, 3.154, 7.584], [1.232, 2.936, 11.616], [9.786, 10.264, 6.225], [10.114, 6.482, 6.603], [3.222, 9.884, 6.546], [6.782, 3.162, 5.956], [1.606, 9.067, 12.808], [2.956, 7.243, 14.857], [4.653, 4.762, 6.965], [9.652, 3.538, 6.24], [5.565, 6.087, 10.579], [0.542, 7.0, 10.694], [3.261, 10.345, 8.097], [5.879, 2.6, 9.959], [5.566, 5.623, 12.166], [2.002, 6.564, 10.087], [2.084, 10.011, 10.491], [0.669, 7.708, 18.327], [9.175, 4.836, 8.862], [6.327, 1.685, 5.465], [5.993, 0.391, 6.393], [7.411, 9.937, 10.476], [4.254, 0.599, 13.132], [0.166, 2.249, 6.098], [3.303, 5.57, 6.54], [3.139, 2.716, 17.088], [5.41, 5.811, 7.931], [2.508, 6.942, 6.957], [5.284, 1.506, 12.278], [5.302, 2.876, 11.438], [7.792, 8.691, 9.526], [2.224, 7.022, 8.55], [3.272, 8.268, 6.465], [9.987, 6.098, 8.195], [8.67, 9.215, 6.756], [1.891, 0.118, 5.924], [8.493, 7.526, 10.4], [4.352, 3.371, 7.802], [9.056, 4.858, 14.7], [10.084, 5.055, 5.793], [0.534, 0.724, 6.628], [9.692, 4.469, 10.349], [1.067, 7.062, 6.246], [7.47, 9.725, 13.046], [6.106, 4.064, 12.169], [8.748, 9.251, 8.377], [8.274, 3.358, 5.384], [9.363, 3.619, 7.823], [5.638, 2.512, 8.39], [3.805, 3.429, 11.29], [8.364, 10.225, 11.752], [4.155, 5.655, 13.009], [9.736, 7.654, 11.402], [4.597, 10.316, 5.825], [0.81, 0.624, 8.257], [6.348, 6.304, 9.131], [2.392, 3.296, 10.555], [2.889, 5.818, 14.043], [2.168, 0.381, 9.147], [7.698, 5.417, 9.126], [7.974, 1.327, 14.935], [2.115, 4.912, 10.137], [2.244, 9.897, 20.442], [3.78, 8.688, 21.027], [7.208, 6.088, 20.632], [2.073, 0.704, 24.183], [3.71, 2.185, 19.191], [0.097, 6.251, 20.805], [3.822, 7.103, 24.615], [3.822, 9.91, 24.556], [7.321, 9.912, 24.564], [7.324, 1.853, 24.614], [3.823, 4.66, 24.561], [7.372, 8.697, 20.988], [9.485, 1.165, 19.664], [6.089, 4.723, 18.597], [9.063, 4.707, 22.607], [1.794, 1.205, 19.47], [9.072, 7.428, 22.8], [9.072, 0.706, 24.186], [5.571, 9.955, 22.602], [1.486, 5.886, 13.201], [8.012, 2.218, 17.324], [5.578, 9.55, 20.338], [0.38, 9.258, 21.006], [2.073, 5.955, 24.188], [0.645, 7.664, 16.692], [0.907, 1.707, 15.345], [9.062, 9.956, 22.602], [4.04, 0.301, 17.2], [7.321, 4.663, 24.569], [5.572, 4.707, 22.607], [5.574, 0.705, 24.187], [8.826, 8.082, 15.092], [7.59, 2.249, 19.338], [7.147, 0.292, 19.729], [3.823, 1.851, 24.613], [0.324, 3.291, 23.088], [7.966, 6.442, 14.423], [1.86, 5.34, 20.519], [2.07, 4.702, 22.605], [0.426, 3.617, 20.977], [3.825, 8.54, 23.085], [2.074, 2.176, 22.796], [5.573, 7.428, 22.802], [2.07, 9.951, 22.6], [2.793, 1.124, 15.672], [8.922, 5.183, 20.635], [0.321, 9.91, 24.553], [0.324, 7.103, 24.613], [5.682, 3.548, 15.898], [0.408, 3.531, 17.299], [0.323, 8.54, 23.084], [3.881, 5.825, 17.212], [7.323, 3.296, 23.091], [9.022, 9.676, 20.273], [7.324, 7.104, 24.616], [3.824, 3.292, 23.087], [5.653, 2.131, 18.542], [0.327, 2.665, 19.238], [0.325, 1.851, 24.613], [9.072, 5.957, 24.191], [5.575, 2.178, 22.802], [7.219, 3.438, 20.963], [5.485, 5.036, 20.553], [5.574, 5.956, 24.192], [9.073, 2.18, 22.8], [0.322, 4.661, 24.559], [4.18, 3.326, 20.805], [2.19, 4.54, 17.119], [2.226, 3.84, 19.139], [2.073, 7.425, 22.798], [9.759, 8.346, 18.874], [7.322, 8.545, 23.088], [6.665, 6.304, 15.986], [9.727, 9.262, 11.671], [10.37, 4.63, 12.364], [4.727, 0.624, 14.687], [1.291, 6.166, 18.552], [3.754, 8.631, 17.096], [2.614, 4.634, 15.139], [10.081, 10.155, 14.431], [2.247, 9.699, 15.745], [0.87, 8.197, 14.7], [6.128, 1.37, 16.472], [5.104, 8.603, 18.603], [0.519, 1.057, 12.931], [9.057, 3.819, 19.17], [1.944, 8.716, 18.753], [8.16, 9.918, 14.789], [9.04, 1.144, 11.905], [4.111, 0.499, 20.206], [5.579, 5.088, 16.871], [10.033, 2.867, 13.518], [4.068, 9.709, 12.278], [9.514, 2.874, 15.682], [6.886, 9.793, 16.145], [9.453, 6.819, 12.758], [3.752, 5.986, 20.495]]}, "structure_after_r2SCAN": {"cell_angstrom": [10.5, 10.5, 30.0], "elements": "O Si O O O O O O O O O O O Si Si Si O O Si Si O O O O Si Si O Si Si O Si O Si O O O O Si O Si Si O O O Si O O O O O Si O O O O O O O Si O Si O Si O O Si Si Si Si O O O Hf O O Hf Hf O O O O O O O O O O O O Hf O O O Hf O Hf O O O O O O Hf O Hf O O Hf Hf Hf O O Hf O O O Hf Hf O O O O Hf O Hf Hf O Hf O Hf O Hf O O Hf Hf O O O Hf O O O Hf O O Ce O O Ce O O O Ce Ce O Ce O O Nb O O Nb O O Ce O O O", "tags": "0110011100010000110011011111000110010011100000101001011000011110001100111112112222211121222111121121222111221121222211221121212211222112221112121111111111111111111111111", "positions_angstrom": [[9.02, 7.674, 6.265], [2.874, 8.998, 11.586], [3.081, 7.519, 10.936], [6.569, 7.898, 8.875], [5.704, 0.952, 7.917], [3.066, 1.144, 13.387], [6.754, 6.412, 13.051], [2.566, 1.956, 9.565], [7.184, 9.766, 6.328], [5.627, 4.313, 5.699], [6.888, 3.154, 7.584], [1.377, 2.911, 11.637], [9.786, 10.264, 6.225], [10.114, 6.482, 6.603], [3.222, 9.884, 6.546], [6.782, 3.162, 5.956], [1.851, 9.086, 12.819], [3.319, 7.151, 14.841], [4.653, 4.762, 6.965], [9.652, 3.538, 6.24], [5.633, 6.081, 10.598], [0.632, 6.877, 10.7], [3.261, 10.345, 8.097], [5.96, 2.594, 9.937], [5.714, 5.583, 12.164], [2.096, 6.52, 10.077], [2.125, 9.997, 10.484], [1.211, 7.312, 18.238], [9.175, 4.836, 8.862], [6.327, 1.685, 5.465], [5.993, 0.391, 6.393], [7.542, 9.904, 10.525], [4.521, 0.476, 13.034], [0.166, 2.249, 6.098], [3.303, 5.57, 6.54], [3.685, 2.467, 16.876], [5.41, 5.811, 7.931], [2.508, 6.942, 6.957], [5.546, 1.453, 12.261], [5.449, 2.832, 11.439], [7.819, 8.665, 9.53], [2.224, 7.022, 8.55], [3.272, 8.268, 6.465], [9.987, 6.098, 8.195], [8.67, 9.215, 6.756], [1.891, 0.118, 5.924], [8.561, 7.484, 10.351], [4.352, 3.371, 7.802], [9.303, 4.807, 14.731], [10.084, 5.055, 5.793], [0.534, 0.724, 6.628], [9.74, 4.462, 10.338], [1.067, 7.062, 6.246], [7.712, 9.581, 13.058], [6.262, 4.028, 12.138], [8.748, 9.251, 8.377], [8.274, 3.358, 5.384], [9.363, 3.619, 7.823], [5.638, 2.512, 8.39], [3.925, 3.309, 11.319], [8.565, 10.135, 11.759], [4.272, 5.566, 12.922], [9.808, 7.54, 11.351], [4.597, 10.316, 5.825], [0.81, 0.624, 8.257], [6.348, 6.304, 9.131], [2.522, 3.259, 10.56], [3.091, 5.75, 14.03], [2.168, 0.381, 9.147], [7.698, 5.417, 9.126], [8.284, 1.192, 14.837], [2.273, 4.876, 10.143], [2.819, 9.477, 20.346], [4.353, 8.269, 20.905], [7.811, 5.643, 20.588], [2.666, 0.226, 24.078], [4.224, 1.784, 19.101], [0.724, 5.809, 20.753], [4.415, 6.624, 24.51], [4.415, 9.431, 24.451], [7.914, 9.433, 24.458], [7.917, 1.375, 24.509], [4.415, 4.182, 24.456], [7.943, 8.271, 20.864], [10.031, 0.751, 19.516], [6.627, 4.442, 18.494], [9.655, 4.229, 22.502], [2.344, 0.791, 19.341], [9.664, 6.95, 22.695], [9.664, 0.228, 24.081], [6.164, 9.477, 22.497], [1.631, 5.931, 13.288], [8.484, 1.908, 17.223], [6.142, 9.154, 20.254], [0.962, 8.84, 20.894], [2.666, 5.476, 24.083], [1.073, 7.238, 16.61], [1.234, 1.558, 15.17], [9.654, 9.477, 22.497], [4.446, 0.082, 17.122], [7.913, 4.184, 24.464], [6.164, 4.228, 22.502], [6.166, 0.227, 24.082], [9.167, 7.946, 15.053], [8.146, 1.833, 19.246], [7.68, -0.078, 19.693], [4.415, 1.372, 24.508], [0.916, 2.813, 22.983], [8.193, 6.362, 14.412], [2.471, 4.878, 20.471], [2.663, 4.224, 22.5], [1.0, 3.154, 20.876], [4.417, 8.062, 22.98], [2.666, 1.698, 22.691], [6.165, 6.949, 22.697], [2.663, 9.473, 22.495], [3.119, 0.925, 15.573], [9.534, 4.763, 20.561], [0.913, 9.432, 24.448], [0.916, 6.624, 24.508], [6.308, 3.459, 15.757], [0.897, 3.184, 17.195], [0.916, 8.061, 22.979], [4.322, 5.53, 17.116], [7.915, 2.818, 22.986], [9.589, 9.269, 20.204], [7.917, 6.626, 24.511], [4.416, 2.813, 22.982], [6.173, 1.813, 18.442], [0.87, 2.254, 19.126], [0.917, 1.373, 24.508], [9.664, 5.478, 24.086], [6.168, 1.7, 22.697], [7.77, 2.991, 20.853], [6.087, 4.606, 20.484], [6.166, 5.477, 24.086], [9.665, 1.701, 22.694], [0.914, 4.182, 24.454], [4.702, 2.896, 20.712], [2.636, 4.279, 17.048], [2.759, 3.432, 19.01], [2.665, 6.947, 22.693], [10.306, 7.923, 18.809], [7.915, 8.067, 22.983], [6.977, 6.329, 16.03], [9.895, 9.129, 11.66], [10.53, 4.569, 12.351], [4.994, 0.34, 14.583], [1.839, 5.778, 18.469], [4.252, 8.444, 16.937], [2.839, 4.512, 15.059], [10.383, 10.032, 14.452], [2.504, 9.545, 15.776], [1.157, 8.075, 14.704], [6.453, 1.265, 16.341], [5.606, 8.33, 18.436], [0.774, 0.974, 12.967], [9.617, 3.412, 19.078], [2.498, 8.328, 18.607], [8.473, 9.786, 14.766], [9.28, 1.035, 11.928], [4.668, 0.105, 20.103], [6.058, 4.931, 16.832], [10.241, 2.82, 13.529], [4.284, 9.659, 12.086], [9.817, 2.783, 15.686], [7.188, 9.677, 16.108], [9.511, 6.658, 12.671], [4.349, 5.551, 20.414]]}, "run_times": ["melt and quench of 2 cells with the learned potential PET-MAD, 64 runs (169 atoms): 2,095 to 5,695 s each on 4 vCPUs (AMD EPYC, Intel Xeon).", "r²SCAN relaxation, 127 runs (169 atoms): 546 to 6,864 s each on 16 vCPUs (AMD EPYC, Intel Xeon).", "HSE06 single point, 4 runs (169 atoms): 672 to 1,962 s each on 16 vCPUs (AMD EPYC, Intel Xeon).", "r²SCAN relaxation, with no result as it passed its time limit: 21,604 s on 16 vCPUs (Intel Xeon)."]}